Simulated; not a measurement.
{"formula": "La2Pd3Zn4Al", "space_group": "P-4m2", "property": "plasma frequency and Fermi velocity", "method": {"name": "r²SCAN", "program": "The DFT code and BoltzTraP2 26.3.1", "known_error": "In our tests on 28 metals, its plasma frequencies missed the measured ones by 13% in the median and were mostly too high, most of all in the magnets Fe and FeSn, at 1.7 and 2.6 times the measured."}, "notes": ["BoltzTraP2 interpolated the bands from 654 irreducible k-points. The sums over the Fermi surface are at 300 K, without spin–orbit coupling. The plasma frequency is Drude's, unscreened. All electrons are taken to have one mean free path λ, which isn't calculated. Correlations that make electrons heavier are left out."], "values": {"plasma_frequency_eV": 4.25, "rms_fermi_velocity_1e5_m_per_s": 4.98, "resistivity_times_mean_free_path_1e-16_ohm_m2": 14.7, "lowest_plasma_frequency_eV": 2.93, "highest_plasma_frequency_eV": 4.77, "resistivity_times_mean_free_path_along_best_axis_1e-16_ohm_m2": 11.7, "resistivity_times_mean_free_path_along_worst_axis_1e-16_ohm_m2": 30.0}, "structure": {"cell": {"a": 4.153, "c": 11.263}, "sites": [["La", "2g", 0, 0.5, 0.2532], ["Pd", "1a", 0, 0, 0], ["Pd", "2g", 0, 0.5, 0.635], ["Zn", "1c", 0.5, 0.5, 0.5], ["Zn", "1d", 0, 0, 0.5], ["Zn", "2g", 0, 0.5, 0.8644], ["Al", "1b", 0.5, 0.5, 0]], "relaxed_in": "r²SCAN", "starting_structure": "a calculated one from the Alexandria database"}, "ground_state": {"method": "r²SCAN", "program": "dft", "energy_above_hull_meV_per_atom": 58, "magnetic_order": "none"}, "notes_on_the_results": {"notes": ["The plasma frequency is 4.77 eV in the ab plane and 2.93 along c, with a root mean square of 4.25. On their own k-mesh, these sums have 0.54 states per eV and atom at the Fermi level.", "The resistivity times λ is 11.7 × 10⁻¹⁶ Ω m² in the ab plane and 30.0 along c, with a harmonic mean of 14.7."]}, "run_times": {"this_property": ["r²SCAN single point with band energies (10 atoms, 256 k-points, bands at 50 k-points): 32 s on 4 vCPUs (AMD EPYC).", "r²SCAN single point with band energies, 6 runs (10 atoms, 256 k-points): from 16 s (bands at 105 k-points) to 31 s (bands at 654 k-points) on 16 vCPUs (AMD EPYC), summing to 2.5 min.", "BoltzTraP2, band interpolation and Boltzmann transport, 4 runs (10 atoms, 9 bands): from 5 s (50 irreducible k-points) to 9 s (654 irreducible k-points) on 4 vCPUs (AMD EPYC), summing to 25 s.", "Together these used 44 vCPU-minutes."]}}